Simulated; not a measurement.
{"formula": "K3Tl3RuO8", "space_group": "C2/m", "property": "Mössbauer parameters", "of": {"nucleus": "99Ru"}, "method": {"name": "r²SCAN", "program": "dft", "known_error": "In our tests its isomer shifts missed 11 measured ones by 0.06 mm/s on average, of a range of 1.9."}, "notes": ["The parameters are for atoms at rest. Velocities are for the γ ray of 89.4 keV. The coupling is eQVzz, for the excited level's tabulated quadrupole moment Q of +231 mb (Stone, IAEA, INDC(NDS)-0833, 2021).", "The hyperfine field rests on the calculated magnetic order, leaves out its orbital and dipolar parts, which can be as large, and isn't given as a value. In our tests on two oxides, with parallel spins, it was 0.9 and 2.9 times the measured one.", "The isomer shift is against Ru metal, from the density at the nucleus by a straight line that is fitted to the measured shifts of 11 sites. Four of those are complex ions, which we calculated in salts of our own choice. We haven't compared this nucleus's calculated couplings with measured ones.", "Spin–orbit coupling is left out, which can move the gradients at and beside Tl. In our tests it moved some heavy elements' by next to nothing, and Bi's in Bi₂Se₃ by over half.", "The gradients are those of the magnetic state, whose order, uneven filling of the orbitals or slight distortion can give a site a gradient or an asymmetry that the structure's symmetry forbids.", "The gradient at Ru depends on how its open d shell is filled, which spin–orbit coupling, left out here, can change. In our tests on four salts of Fe with nearly degenerate d orbitals, the splittings were mostly 1.6 to 3 times too large.", "The remaining notes are on the crystal's structure and ground state.", "Without a U, r²SCAN can turn an insulating oxide or halide with moments into a metal.", "The magnetic orders were compared without spin–orbit coupling, which is strong on Ru, and can change which is lowest.", "r²SCAN can give a metal moments that are too large, or that the real one lacks, and can choose the wrong order."], "caution": "The crystal's structure or ground state is in some doubt; see the notes after the results.", "values": {"sites": {"Ru": {"isomer_shift_mm_per_s": -0.08, "quadrupole_coupling_mm_per_s": 0.48, "Vzz_1e21_V_per_m2": 6.24, "asymmetry": 0.77, "Vzz_axis": "along c", "contact_hyperfine_field_T": null}}}, "structure": {"cell": {"a": 11.609, "b": 6.82, "c": 7.326, "beta": 122.75}, "sites": [["K", "2a", 0, 0, 0], ["K", "4e", 0.25, 0.25, 0], ["Tl", "2d", 0, 0.5, 0.5], ["Tl", "4f", 0.25, 0.25, 0.5], ["Ru", "2c", 0, 0, 0.5], ["O", "4i", 0.2046, 0, 0.6756], ["O", "4i", 0.2767, 0, 0.3055], ["O", "8j", 0.0138, 0.2107, 0.3248]], "relaxed_in": "r²SCAN", "starting_structure": "a calculated one from the Alexandria database"}, "ground_state": {"method": "r²SCAN", "program": "dft", "energy_above_hull_meV_per_atom": 30, "magnetic_order": "antiferromagnetic", "kind_of_order_is_decided_in_this_method": false}, "notes_on_the_results": {"notes": ["At Ru the calculation gives a contact hyperfine field of size 34.4 T.", "By Löwdin's projections, Ru's d orbitals hold 6.09 electrons, and dxy + dx²−y² − (dxz + dyz)/2 − dz² is +0.14, with z along the axis of Vzz. These counts move charge from anions to cations, so they compare only between sites with like neighbours, and to about 0.03 electron. A positive imbalance makes Vzz more positive, but uneven p orbitals, which aren't counted, often outweigh it.", "The remaining notes are on the crystal's structure and ground state.", "The magnetic order is undecided, since the lowest states are too close to rank with confidence."]}, "run_times": {"this_property": ["r²SCAN single point with electric field gradients, 2 runs (30 atoms, spin-polarised): 36 s (108 k-points) and 85 s (240 k-points) on 16 vCPUs (Intel Xeon).", "r²SCAN single point (30 atoms, 240 k-points, spin-polarised): 42 s on 16 vCPUs (AMD EPYC).", "Together these used 43 vCPU-minutes."]}}